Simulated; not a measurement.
{"formula": "Y4PdAl12", "space_group": "Im-3m", "property": "plasma frequency and Fermi velocity", "method": {"name": "r²SCAN", "program": "The DFT code and BoltzTraP2 26.3.1", "known_error": "In our tests on 28 metals, its plasma frequencies missed the measured ones by 13% in the median and were mostly too high, most of all in the magnets Fe and FeSn, at 1.7 and 2.6 times the measured."}, "notes": ["BoltzTraP2 interpolated the bands from 1140 irreducible k-points. The sums over the Fermi surface are at 300 K, without spin–orbit coupling. The plasma frequency is Drude's, unscreened. All electrons are taken to have one mean free path λ, which isn't calculated. Correlations that make electrons heavier are left out."], "structure": {"cell": {"a": 8.625}, "sites": [["Y", "8c", 0.25, 0.25, 0.25], ["Pd", "2a", 0, 0, 0], ["Al", "12d", 0.25, 0, 0.5], ["Al", "12e", 0.2925, 0, 0]], "relaxed_in": "r²SCAN", "starting_structure": "a calculated one from the Alexandria database"}, "values": {"plasma_frequency_eV": 3.01, "rms_fermi_velocity_1e5_m_per_s": 4.79, "resistivity_times_mean_free_path_1e-16_ohm_m2": 28.7}, "ground_state": {"method": "r²SCAN", "program": "dft", "energy_above_hull_meV_per_atom": 7, "magnetic_order": "none"}, "notes_on_the_results": {"notes": ["On their own k-mesh, these sums have 0.29 states per eV and atom at the Fermi level."]}, "run_times": {"this_property": ["r²SCAN single point with band energies (17 atoms, 6×6×6 k-mesh, bands at 20 k-points): 12 s on 4 vCPUs (AMD EPYC).", "r²SCAN single point with band energies, 10 runs (17 atoms, 6×6×6 k-mesh): from 9 s (bands at 35 k-points) to 32 s (bands at 1,140 k-points) on 16 vCPUs (AMD EPYC), summing to 2.5 min.", "BoltzTraP2, band interpolation and Boltzmann transport, 6 runs (17 atoms, 6 bands): from 5 s (84 irreducible k-points) to 22 s (1,140 irreducible k-points) on 4 vCPUs, summing to 54 s.", "Together these used 45 vCPU-minutes."]}}